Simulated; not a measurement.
{"formula": "Sc5Ru6Si", "space_group": "Immm", "property": "plasma frequency and Fermi velocity", "method": {"name": "r²SCAN", "program": "The DFT code and BoltzTraP2 26.3.1", "known_error": "In our tests on 28 metals, its plasma frequencies missed the measured ones by 13% in the median and were mostly too high, most of all in the magnets Fe and FeSn, at 1.7 and 2.6 times the measured."}, "notes": ["BoltzTraP2 interpolated the bands from 1178 irreducible k-points. The sums over the Fermi surface are at 300 K, without spin–orbit coupling. The plasma frequency is Drude's, unscreened. All electrons are taken to have one mean free path λ, which isn't calculated. Correlations that make electrons heavier are left out."], "structure": {"cell": {"a": 4.437, "b": 6.314, "c": 13.298}, "sites": [["Sc", "2a", 0, 0, 0], ["Sc", "4i", 0, 0, 0.3375], ["Sc", "4j", 0.5, 0, 0.1675], ["Ru", "4h", 0, 0.2366, 0.5], ["Ru", "8l", 0, 0.2573, 0.16], ["Si", "2d", 0.5, 0, 0.5]], "relaxed_in": "r²SCAN", "starting_structure": "a calculated one from the Alexandria database"}, "values": {"plasma_frequency_eV": 4.1, "rms_fermi_velocity_1e5_m_per_s": 4.47, "resistivity_times_mean_free_path_1e-16_ohm_m2": 14.3, "lowest_plasma_frequency_eV": 3.0, "highest_plasma_frequency_eV": 5.63, "resistivity_times_mean_free_path_along_best_axis_1e-16_ohm_m2": 8.24, "resistivity_times_mean_free_path_along_worst_axis_1e-16_ohm_m2": 24.7}, "ground_state": {"method": "r²SCAN", "program": "dft", "energy_above_hull_meV_per_atom": 19, "magnetic_order": "none"}, "notes_on_the_results": {"notes": ["The plasma frequency is 5.63 eV along b, 3.14 along a and 3.00 along c, with a root mean square of 4.10. On their own k-mesh, these sums have 0.50 states per eV and atom at the Fermi level.", "The resistivity times λ is 8.24 × 10⁻¹⁶ Ω m² along b, 20.9 along a and 24.7 along c, with a harmonic mean of 14.3."]}, "run_times": {"this_property": ["r²SCAN single point with band energies, 8 runs (12 atoms, 243 k-points): from 9 s (bands at 77 k-points) to 21 s (bands at 589 k-points) on 16 vCPUs (AMD EPYC), summing to 2.3 min.", "BoltzTraP2, band interpolation and Boltzmann transport, 4 runs (12 atoms, 9 bands): from 6 s (77 irreducible k-points) to 13 s (1,178 irreducible k-points) on 4 vCPUs (AMD EPYC), summing to 31 s.", "Together these used 39 vCPU-minutes."]}}